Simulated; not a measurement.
{"formula": "Pt5Zn4In", "space_group": "P4/mmm", "property": "Bader charges", "method": {"name": "r²SCAN, with Bader's analysis of the density", "program": "our DFT code", "known_error": "In our tests on over 100 crystals, our DFT code's and VASP's mean charges of an element differed by 0.01 e in the median, and by about 0.3 e at most, in perchlorates, where our DFT code's match a calculation with all the electrons."}, "notes": ["Sites are numbered by element in the order of the structure's list, and are given only where an element's atoms differ by 0.05 e or more.", "A Bader charge is not an oxidation state: in a salt it's usually smaller, and in an alloy it also counts how the atoms share the space.", "Our own script averages the atoms' charges, and gives any maximum of the density on a bond between two like atoms of a non-metal or metalloid to those atoms.", "Electrons between the atoms, as in an electride, count as an atom's unless the density has a maximum there.", "The values leave out spin–orbit coupling."], "structure": {"cell": {"a": 2.897, "c": 17.644}, "sites": [["Pt", "1a", 0, 0, 0], ["Pt", "2g", 0, 0, 0.1933], ["Pt", "2g", 0, 0, 0.3872], ["Zn", "2h", 0.5, 0.5, 0.0963], ["Zn", "2h", 0.5, 0.5, 0.2885], ["In", "1d", 0.5, 0.5, 0.5]], "relaxed_in": "r²SCAN", "starting_structure": "a calculated one from the Alexandria database"}, "values": {"mean_charges_e": {"Pt": -0.71, "Zn": 0.67, "In": 0.85}, "charges_of_unlike_sites_e": {"Pt1": -0.68, "Pt2": -0.69, "Pt3": -0.74}, "mean_basin_volumes_Å3": {"Pt": 18.7, "Zn": 10.2, "In": 14.1}}, "ground_state": {"method": "r²SCAN", "program": "our DFT code", "energy_above_hull_meV_per_atom": 46, "magnetic_order": "none"}, "run_times": {"this_property": ["Our DFT code, r²SCAN single point with Bader charges (10 atoms, 576 k-points): 28 s on 4 vCPUs (AMD EPYC)."]}}